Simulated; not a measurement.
{"property": "XPS core-level shifts at a defect", "host": "bixbyite In₂O₃", "formula": "In2O3", "space_group": "Ia-3", "defect": "Cd on a site of In", "symbol": "Cd_In(-1)", "charge": -1, "series": ["Core-level shifts of the host's atoms around a guest on a site of In in bixbyite In₂O₃"], "method": "Every value is calculated by DFT, and not measured, in the plane-wave PAW program VASP 6.6.1. The cell has 160 sites, on a lattice from r²SCAN in our DFT code, with one mean-value k-point, a cutoff of 410 eV and the PAW files Cd, In_d and O. The start is the lowest state of this charge in an earlier search of many sites, shapes and spins, in r²SCAN and HSE06. Its relaxation is in the meta-GGA r²SCAN, as a closed shell. That state's bonds, charges and core levels are used to choose at most three atoms, within 5.5 Å of the defect. On that structure, r²SCAN, the screened hybrid HSE06 and the GGA PBEsol give each one's binding energy as the difference of two total energies (ΔSCF), without and with a whole core hole. Its electron leaves the cell, the valence electrons relax, and the atoms and the other core electrons are held. The hole has no spin, and there is no spin–orbit coupling. Such an energy holds a constant of the PAW file, so only its shift is given, from a reference in the same supercell. Our own code aligns each cell with the perfect one by its far atoms' core levels, and takes out the potential of a charged defect's images, as Kumagai and Oba's point charges (Phys. Rev. B 89, 195205) in the crystal's calculated static permittivity. Bader charges are from critic2, with the smooth valence density summed in the whole density's basins, so they can differ from all-electron ones. The warm-ups start from neutral atoms' density, which in a charged cell draws a harmless warning from VASP's mixer (BRMIX).", "definitions": "A positive shift is to a higher binding energy. It's that between two peaks of one sample, with one Fermi level, in the limit of few defects. A defect that moves the Fermi level also moves all the peaks together, which isn't counted. A charged defect's own potential is counted, with no screening by free carriers or by a nearby defect of the other sign. The initial-state part is from the Kohn–Sham core level in the ground state, and the screening part is the rest, which is negative where the electrons screen the hole better than at the reference. The final state is the one that an SCF with a closed shell reached, and there are no satellites, widths or intensities. Few atoms lie beside a dilute defect, so a shift doesn't show that its peak could be seen. A small v is a vacancy.", "lab_check": "This method missed its lab check, whose mark was a mean miss of 25%. On 36 shifts of a host's atom with one or two known bonds changed, r²SCAN's mean miss was 0.63 eV, or 56% of the measured shifts' mean size (59% in HSE06 and 52% in PBEsol). Of the 34 that were measured at 0.3 eV or more, it gave 33 the right sign and 1 almost no shift, but it gave the smaller shift of Si–H in silicon the wrong sign. All are lines of O, C, Si, Ge or As, so no metal's line was checked, and none was measured at a lone defect in a bulk crystal. They are of the same bond at a surface, at an interface or in a film, where its strain, screening and charge differ. Our shift was too large in 13 of the 14 where our defect was charged (mostly O–H), and too small in 15 of the 22 where it was neutral. On 6 shifts between two forms of a guest, mostly in heavily doped or implanted samples, r²SCAN's mean miss was 2.55 eV (89%), with every sign right. Most of that miss is from two shifts in SiO₂ between forms of opposite charge, which it made about 2.5 times too large.", "known_error": "In our tests in r²SCAN, a cell about twice as large moved 35 shifts at 16 charged defects by a mean 0.02 eV (1.5% of their mean size) and at most 0.08, and 12 shifts at 6 neutral ones by a mean 0.04 eV (6%) and at most 0.15, at a deep defect in silicon. A cutoff of 600 eV with harder PAW files for the light elements moved 20 shifts by a mean 0.01 eV (0.7%). Like atoms' core levels in the perfect cells differ by up to 0.04 eV, and mostly by under 0.01, so a shift of under 0.1 eV means little. Searching 47 defects again, with three times the random moves, found a state that was over 0.1 eV lower at 5 of their 154 stable charges (3%), all in oxides.", "notes": ["Cd's own line isn't given, as this defect is the reference for Cd's other forms in this crystal."], "lines": [{"line": "O 1s", "atom": "O6", "which": "the O whose bonds the defect changes most, or one of several such, which is on or near a site of its own, 2.3 Å from the nearest part of the defect", "neighbours_in_r²SCAN": "3 In at 2.11 to 2.17 Å and 1 Cd at 2.35 Å", "Bader_charge_in_r²SCAN_e": -1.28, "against": "the line of O in the perfect crystal", "shift_eV": {"r²SCAN": -0.66, "HSE06": -0.67, "PBEsol": -0.62}, "agreement_between_methods": "The three methods agree on the sign. They span 0.05 eV, or 8% of their mean size.", "parts_in_r²SCAN_eV": {"initial_state": -0.64, "screening": -0.02}, "alignment_and_images_included_in_r²SCAN_eV": -0.35, "reference_sites_in_r²SCAN": [{"neighbours": "4 In at 2.13 to 2.23 Å", "Bader_charge_e": -1.29}]}, {"line": "In 3d", "atom": "In9", "which": "of the In at and around the defect, the one with the largest initial-state shift, which is on or near a site of its own, 3.4 Å from the nearest part of the defect", "neighbours_in_r²SCAN": "6 O at 2.14 to 2.20 Å", "Bader_charge_in_r²SCAN_e": 1.94, "against": "the line of In on the same kind of site in the perfect crystal", "shift_eV": {"r²SCAN": -0.43, "HSE06": -0.44, "PBEsol": -0.41}, "shift_from_the_mean_line_of_all_its_sites_eV": {"r²SCAN": -0.47, "HSE06": -0.48, "PBEsol": -0.44}, "agreement_between_methods": "The three methods agree on the sign. They span 0.03 eV, or 7% of their mean size.", "parts_in_r²SCAN_eV": {"initial_state": -0.43, "screening": 0.0}, "alignment_and_images_included_in_r²SCAN_eV": -0.34, "reference_sites_in_r²SCAN": [{"is_this_atom's": true, "share": 0.25, "neighbours": "6 O at 2.18 Å", "Bader_charge_e": 1.94, "shift_from_the_mean_eV": -0.04}, {"share": 0.75, "neighbours": "6 O at 2.13 to 2.23 Å", "Bader_charge_e": 1.93, "shift_from_the_mean_eV": 0.01}]}], "structure_in_r²SCAN": {"shape": "One Cd lies on a 6-fold site of In, with 6 O at 2.22 to 2.35 Å. The site of In that holds Cd is of kind 2 of 2, which has 6 O at 2.13 to 2.23 Å in the perfect crystal.", "largest_force_eV_per_Å": 0.02, "triplet_above_the_closed_shell_at_this_structure_and_k_point_eV": 2.12, "nearest_and_most_shifted_atoms": {"columns": "atom, x, y and z (Å from the defect's middle), Bader charge (e), and initial-state shift (eV; In 3d and O 1s) from its own site in the perfect crystal, or for one of the defect's own atoms from its reference", "rows": ["Cd1 0.000 0.000 0.000 +1.30 –", "O2 1.171 -1.584 -1.022 -1.27 -0.63", "O3 -1.171 -1.585 1.022 -1.27 -0.63", "O4 -1.645 0.872 -1.401 -1.27 -0.64", "O5 1.645 0.871 1.401 -1.27 -0.64", "O6 -1.261 1.288 1.501 -1.28 -0.64", "O7 1.261 1.289 -1.501 -1.28 -0.64", "In8 -2.526 2.209 0.012 +1.94 -0.43", "In9 2.527 2.209 -0.011 +1.94 -0.43", "In10 -2.528 -0.327 2.197 +1.93 -0.41", "In11 2.529 -0.327 -2.196 +1.93 -0.41", "In12 0.340 2.205 2.530 +1.93 -0.41", "In13 -0.340 2.205 -2.529 +1.93 -0.41", "In14 -2.541 -2.872 0.013 +1.93 -0.34", "In15 2.542 -2.872 -0.013 +1.93 -0.34", "In16 0.349 -2.867 -2.537 +1.92 -0.33"]}, "primitive_cell_Å": ["5.0785 5.0785 5.0785", "5.0785 -5.0785 -5.0785", "-5.0785 5.0785 -5.0785"], "supercell_matrix": [[-1, 1, 0], [-1, -1, -2], [-1, -2, -1]], "nearest_image_Å": 14.4}, "run_times": ["r²SCAN relaxation in VASP, with core levels and a triplet's single point (160 atoms): 1,541 s on 16 vCPUs (AMD EPYC).", "r²SCAN relaxation of the perfect cell in VASP, with core levels and Bader charges (160 atoms): 545 s on 16 vCPUs (AMD EPYC).", "r²SCAN single point in VASP, and its Bader charges in critic2, 2 runs (160 atoms): 663 to 965 s each on 16 vCPUs (AMD EPYC, Intel Xeon).", "r²SCAN single points without a core hole and with each, in VASP, from a semilocal warm-up, 3 runs (160 atoms): 1,473 to 2,514 s each on 16 vCPUs (AMD EPYC).", "HSE06 single point without a core hole, in VASP, from a semilocal warm-up, 2 runs (160 atoms): 1,614 to 1,800 s each on 16 vCPUs (AMD EPYC, Intel Xeon).", "HSE06 single point with a core hole, in VASP, from a semilocal warm-up, 5 runs (160 atoms): 1,408 to 2,764 s each on 16 vCPUs (AMD EPYC, Intel Xeon).", "PBEsol single points without a core hole and with each, in VASP, from a semilocal warm-up, 3 runs (160 atoms): 446 to 1,126 s each on 16 vCPUs (AMD EPYC).", "PBEsol single point without a core hole, in VASP, from a semilocal warm-up (160 atoms): 215 s on 16 vCPUs (AMD EPYC)."]}